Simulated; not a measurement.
{"material": "amorphous Tb₂Zr₂O₇ on GaN", "family": "amorphous insulators on GaN and silicon carbide", "design": {"channel": "GaN", "host": "Zr", "guest": "Tb", "share": 0.5, "nitrogen": 0}, "what": "one periodic stack of amorphous Tb₂Zr₂O₇ and GaN(0001), with two interfaces", "formula": "Ga120Tb18Zr18H18N120O72", "method": "Quenched from the melt with the learned potential PET-MAD, and partly relaxed in r²SCAN (our DFT code) with the channel's inner planes held. The barriers use this stack's line-up, HSE06 edges for the channel, and dielectric-dependent PBE0 edges for the vibrating glass. The channel is two mirrored halves, whose backs are capped with hydrogen and face each other across a gap.", "check_against_measurements": {"summary": "Barriers for holes were compared with 18 photoemission values from three groups, mostly of simple oxides on GaN. A change of insulator within one group's values was 0.63 eV off, against 1.03 eV for predicting no change, but among the metal oxides alone it was hardly better than predicting no change. Barriers for electrons failed the same check (1.6 eV off, no better than no change), and oxynitrides, the interface's own dipole and the other properties are unchecked.", "properties": {"barrier for holes": {"bar": "missed, with an error in a change of 0.63 eV, where 0.5 was allowed and predicting no change gives 1.03", "least_change_taken_as_resolved": "0.65 eV"}}, "failed": {"barrier for electrons": "an error in a change of 1.63 eV, against a bar of 0.50 and 1.60 for predicting no change"}}, "known_limit": "Against 12 measured cases on GaN and SiC, ten of this method's conduction edges were within about 0.8 eV, as often high as low. MgO's was about 3 eV too low, and that of an oxide of Al and Ti 1.5 eV too high. So a change in the barrier for electrons between insulators was no better than predicting none. Where our DFT code holds a lanthanide's 4f shell in the core, it uses pslibrary's PAW files with an added f projector. That projector was set by agreement with VASP, so a repeat in VASP isn't wholly independent.", "caveats": ["The learned potential treated Tb as Y. DFT has Tb with its 4f shell in the core, so the edges leave out any 4f levels.", "By our own rule, a cell is partly crystallised if its cations' strongest Bragg peak is over half a perfect crystal's. Glassy ones have 0.15 to 0.4 of it, and some lie between.", "The hybrid's gaps of these glasses can miss those of real films by about 2 eV either way. Silica's is 9.9 eV against a measured 8.9 (Afanas'ev and Stesmans, 2000), and MgO's barriers on GaN are 2.3 eV for holes and 0.1 for electrons, against a measured 1.2 and 2.8 (Supardan and colleagues, 2019)."], "against_photoemission": "This very pair wasn't compared. In the check's ZrO₂ on GaN, the insulator's conduction edge over the channel's valence edge is 0.32 eV below one group's measured value, and the barrier for holes is 0.75 eV above one group's measured value. This design may miss by another amount.", "quench_ps": 13.8, "partly_crystallised": false, "strongest_bragg_peak_of_the_cations": 0.438, "barriers_ev": {"electrons": 2.213, "holes": 0.364}, "r2scan_gap_at_one_k_point_ev": 2.16, "largest_force_left_ev_angstrom": 0.102, "structure_from_learned_potential": {"lattice_angstrom": [[9.567, 5.524, 0.0], [-9.567, 5.524, 0.0], [0.0, 0.0, 45.048]], "sites_fractional": [["Ga", 0.0029, 0.5016, 0.6245], ["Ga", 0.1661, 0.836, 0.626], ["Ga", 0.0002, 0.002, 0.6146], ["Ga", 0.1669, 0.3361, 0.6237], ["Ga", 0.3317, 0.6698, 0.6235], ["Ga", 0.333, 0.1687, 0.6223], ["Ga", 0.4965, 0.5059, 0.6249], ["Ga", 0.6621, 0.8331, 0.6253], ["Ga", 0.4998, 0.9996, 0.6224], ["Ga", 0.6658, 0.3359, 0.6151], ["Ga", 0.8325, 0.6717, 0.6233], ["Ga", 0.832, 0.1691, 0.6224], ["N", 0.1648, 0.6706, 0.6093], ["N", 0.3325, 0.0007, 0.6091], ["N", 0.1671, 0.1697, 0.6076], ["N", 0.3307, 0.5022, 0.6086], ["N", 0.4999, 0.8346, 0.6083], ["N", 0.4998, 0.3396, 0.6087], ["N", 0.6648, 0.669, 0.6095], ["N", 0.8302, 0.9993, 0.6091], ["N", 0.6657, 0.1684, 0.6076], ["N", 0.8351, 0.504, 0.6095], ["N", 0.0022, 0.8354, 0.6081], ["N", 0.9988, 0.3336, 0.6086], ["Ga", 0.1671, 0.6676, 0.566], ["Ga", 0.3326, 0.999, 0.5658], ["Ga", 0.1683, 0.1691, 0.5641], ["Ga", 0.333, 0.5007, 0.5656], ["Ga", 0.4996, 0.8327, 0.5654], ["Ga", 0.4984, 0.3348, 0.5646], ["Ga", 0.6658, 0.667, 0.566], ["Ga", 0.8305, 0.9991, 0.5646], ["Ga", 0.6662, 0.1651, 0.564], ["Ga", 0.8361, 0.5024, 0.5649], ["Ga", 0.0013, 0.832, 0.5645], ["Ga", 0.0006, 0.334, 0.5655], ["N", 0.0, 0.5, 0.551], ["N", 0.1667, 0.8333, 0.551], ["N", 0.0, 0.0, 0.551], ["N", 0.1667, 0.3333, 0.551], ["N", 0.3333, 0.6667, 0.551], ["N", 0.3333, 0.1667, 0.551], ["N", 0.5, 0.5, 0.551], ["N", 0.6667, 0.8333, 0.551], ["N", 0.5, 0.0, 0.551], ["N", 0.6667, 0.3333, 0.551], ["N", 0.8333, 0.6667, 0.551], ["N", 0.8333, 0.1667, 0.551], ["Ga", 0.0, 0.5, 0.5075], ["Ga", 0.1667, 0.8333, 0.5075], ["Ga", 0.0, 0.0, 0.5075], ["Ga", 0.1667, 0.3333, 0.5075], ["Ga", 0.3333, 0.6667, 0.5075], ["Ga", 0.3333, 0.1667, 0.5075], ["Ga", 0.5, 0.5, 0.5075], ["Ga", 0.6667, 0.8333, 0.5075], ["Ga", 0.5, 0.0, 0.5075], ["Ga", 0.6667, 0.3333, 0.5075], ["Ga", 0.8333, 0.6667, 0.5075], ["Ga", 0.8333, 0.1667, 0.5075], ["N", 0.1667, 0.6667, 0.4933], ["N", 0.3333, 1.0, 0.4933], ["N", 0.1667, 0.1667, 0.4933], ["N", 0.3333, 0.5, 0.4933], ["N", 0.5, 0.8333, 0.4933], ["N", 0.5, 0.3333, 0.4933], ["N", 0.6667, 0.6667, 0.4933], ["N", 0.8333, 1.0, 0.4933], ["N", 0.6667, 0.1667, 0.4933], ["N", 0.8333, 0.5, 0.4933], ["N", 0.0, 0.8333, 0.4933], ["N", 1.0, 0.3333, 0.4933], ["Ga", 0.1667, 0.6667, 0.4499], ["Ga", 0.3333, 1.0, 0.4499], ["Ga", 0.1667, 0.1667, 0.4499], ["Ga", 0.3333, 0.5, 0.4499], ["Ga", 0.5, 0.8333, 0.4499], ["Ga", 0.5, 0.3333, 0.4499], ["Ga", 0.6667, 0.6667, 0.4499], ["Ga", 0.8333, 1.0, 0.4499], ["Ga", 0.6667, 0.1667, 0.4499], ["Ga", 0.8333, 0.5, 0.4499], ["Ga", 0.0, 0.8333, 0.4499], ["Ga", 1.0, 0.3333, 0.4499], ["N", 0.0, 0.5, 0.4357], ["N", 0.1667, 0.8333, 0.4357], ["N", 0.0, 0.0, 0.4357], ["N", 0.1667, 0.3333, 0.4357], ["N", 0.3333, 0.6667, 0.4357], ["N", 0.3333, 0.1667, 0.4357], ["N", 0.5, 0.5, 0.4357], ["N", 0.6667, 0.8333, 0.4357], ["N", 0.5, 0.0, 0.4357], ["N", 0.6667, 0.3333, 0.4357], ["N", 0.8333, 0.6667, 0.4357], ["N", 0.8333, 0.1667, 0.4357], ["Ga", 0.0, 0.5, 0.3922], ["Ga", 0.1667, 0.8333, 0.3922], ["Ga", 0.0, 0.0, 0.3922], ["Ga", 0.1667, 0.3333, 0.3922], ["Ga", 0.3333, 0.6667, 0.3922], ["Ga", 0.3333, 0.1667, 0.3922], ["Ga", 0.5, 0.5, 0.3922], ["Ga", 0.6667, 0.8333, 0.3922], ["Ga", 0.5, 0.0, 0.3922], ["Ga", 0.6667, 0.3333, 0.3922], ["Ga", 0.8333, 0.6667, 0.3922], ["Ga", 0.8333, 0.1667, 0.3922], ["N", 0.1667, 0.6667, 0.378], ["N", 0.3333, 1.0, 0.378], ["N", 0.1667, 0.1667, 0.378], ["N", 0.3333, 0.5, 0.378], ["N", 0.5, 0.8333, 0.378], ["N", 0.5, 0.3333, 0.378], ["N", 0.6667, 0.6667, 0.378], ["N", 0.8333, 1.0, 0.378], ["N", 0.6667, 0.1667, 0.378], ["N", 0.8333, 0.5, 0.378], ["N", 0.0, 0.8333, 0.378], ["N", 1.0, 0.3333, 0.378], ["H", 0.3333, 1.0, 0.3554], ["H", 0.1667, 0.1667, 0.3554], ["H", 0.3333, 0.5, 0.3554], ["H", 0.5, 0.8333, 0.3554], ["H", 0.6667, 0.6667, 0.3554], ["H", 0.6667, 0.1667, 0.3554], ["H", 0.8333, 0.5, 0.3554], ["H", 0.0, 0.8333, 0.3554], ["H", 1.0, 0.3333, 0.3554], ["Ga", 0.0074, 0.5002, 0.0014], ["Ga", 0.1734, 0.8357, 0.0001], ["Ga", 0.0033, 0.9986, 0.9981], ["Ga", 0.1703, 0.3298, 0.001], ["Ga", 0.3392, 0.6664, 0.0], ["Ga", 0.337, 0.1668, 0.9978], ["Ga", 0.5039, 0.5003, 0.0084], ["Ga", 0.6725, 0.8334, 0.0002], ["Ga", 0.5056, 0.9991, 0.0003], ["Ga", 0.6782, 0.334, 0.9975], ["Ga", 0.8411, 0.667, 0.0003], ["Ga", 0.8395, 0.1648, 0.0005], ["N", 0.1737, 0.6686, 0.0142], ["N", 0.3389, 0.0027, 0.0139], ["N", 0.171, 0.1633, 0.014], ["N", 0.3364, 0.4991, 0.0155], ["N", 0.5047, 0.8318, 0.0146], ["N", 0.5073, 0.3328, 0.0124], ["N", 0.6734, 0.6658, 0.0147], ["N", 0.8384, 0.9986, 0.0144], ["N", 0.6715, 0.1672, 0.0138], ["N", 0.8384, 0.4997, 0.0142], ["N", 0.0054, 0.8342, 0.0141], ["N", 0.0063, 0.3338, 0.0149], ["Ga", 0.1676, 0.6674, 0.0576], ["Ga", 0.3339, 0.0003, 0.0573], ["Ga", 0.1669, 0.1653, 0.0572], ["Ga", 0.3317, 0.5, 0.0589], ["Ga", 0.5006, 0.8333, 0.0576], ["Ga", 0.5007, 0.3304, 0.0578], ["Ga", 0.6696, 0.6688, 0.0587], ["Ga", 0.8347, 0.0003, 0.0575], ["Ga", 0.6674, 0.1668, 0.0572], ["Ga", 0.8336, 0.4997, 0.0575], ["Ga", 0.0012, 0.8344, 0.0574], ["Ga", 0.0005, 0.3333, 0.0579], ["N", 0.0, 0.5, 0.0719], ["N", 0.1667, 0.8333, 0.0719], ["N", 0.0, 0.0, 0.0719], ["N", 0.1667, 0.3333, 0.0719], ["N", 0.3333, 0.6667, 0.0719], ["N", 0.3333, 0.1667, 0.0719], ["N", 0.5, 0.5, 0.0719], ["N", 0.6667, 0.8333, 0.0719], ["N", 0.5, 0.0, 0.0719], ["N", 0.6667, 0.3333, 0.0719], ["N", 0.8333, 0.6667, 0.0719], ["N", 0.8333, 0.1667, 0.0719], ["Ga", 0.0, 0.5, 0.1153], ["Ga", 0.1667, 0.8333, 0.1153], ["Ga", 0.0, 0.0, 0.1153], ["Ga", 0.1667, 0.3333, 0.1153], ["Ga", 0.3333, 0.6667, 0.1153], ["Ga", 0.3333, 0.1667, 0.1153], ["Ga", 0.5, 0.5, 0.1153], ["Ga", 0.6667, 0.8333, 0.1153], ["Ga", 0.5, 0.0, 0.1153], ["Ga", 0.6667, 0.3333, 0.1153], ["Ga", 0.8333, 0.6667, 0.1153], ["Ga", 0.8333, 0.1667, 0.1153], ["N", 0.1667, 0.6667, 0.1295], ["N", 0.3333, 1.0, 0.1295], ["N", 0.1667, 0.1667, 0.1295], ["N", 0.3333, 0.5, 0.1295], ["N", 0.5, 0.8333, 0.1295], ["N", 0.5, 0.3333, 0.1295], ["N", 0.6667, 0.6667, 0.1295], ["N", 0.8333, 1.0, 0.1295], ["N", 0.6667, 0.1667, 0.1295], ["N", 0.8333, 0.5, 0.1295], ["N", 0.0, 0.8333, 0.1295], ["N", 1.0, 0.3333, 0.1295], ["Ga", 0.1667, 0.6667, 0.173], ["Ga", 0.3333, 1.0, 0.173], ["Ga", 0.1667, 0.1667, 0.173], ["Ga", 0.3333, 0.5, 0.173], ["Ga", 0.5, 0.8333, 0.173], ["Ga", 0.5, 0.3333, 0.173], ["Ga", 0.6667, 0.6667, 0.173], ["Ga", 0.8333, 1.0, 0.173], ["Ga", 0.6667, 0.1667, 0.173], ["Ga", 0.8333, 0.5, 0.173], ["Ga", 0.0, 0.8333, 0.173], ["Ga", 1.0, 0.3333, 0.173], ["N", 0.0, 0.5, 0.1872], ["N", 0.1667, 0.8333, 0.1872], ["N", 0.0, 0.0, 0.1872], ["N", 0.1667, 0.3333, 0.1872], ["N", 0.3333, 0.6667, 0.1872], ["N", 0.3333, 0.1667, 0.1872], ["N", 0.5, 0.5, 0.1872], ["N", 0.6667, 0.8333, 0.1872], ["N", 0.5, 0.0, 0.1872], ["N", 0.6667, 0.3333, 0.1872], ["N", 0.8333, 0.6667, 0.1872], ["N", 0.8333, 0.1667, 0.1872], ["Ga", 0.0, 0.5, 0.2306], ["Ga", 0.1667, 0.8333, 0.2306], ["Ga", 0.0, 0.0, 0.2306], ["Ga", 0.1667, 0.3333, 0.2306], ["Ga", 0.3333, 0.6667, 0.2306], ["Ga", 0.3333, 0.1667, 0.2306], ["Ga", 0.5, 0.5, 0.2306], ["Ga", 0.6667, 0.8333, 0.2306], ["Ga", 0.5, 0.0, 0.2306], ["Ga", 0.6667, 0.3333, 0.2306], ["Ga", 0.8333, 0.6667, 0.2306], ["Ga", 0.8333, 0.1667, 0.2306], ["N", 0.1667, 0.6667, 0.2448], ["N", 0.3333, 1.0, 0.2448], ["N", 0.1667, 0.1667, 0.2448], ["N", 0.3333, 0.5, 0.2448], ["N", 0.5, 0.8333, 0.2448], ["N", 0.5, 0.3333, 0.2448], ["N", 0.6667, 0.6667, 0.2448], ["N", 0.8333, 1.0, 0.2448], ["N", 0.6667, 0.1667, 0.2448], ["N", 0.8333, 0.5, 0.2448], ["N", 0.0, 0.8333, 0.2448], ["N", 1.0, 0.3333, 0.2448], ["H", 0.3333, 1.0, 0.2675], ["H", 0.1667, 0.1667, 0.2675], ["H", 0.3333, 0.5, 0.2675], ["H", 0.5, 0.8333, 0.2675], ["H", 0.6667, 0.6667, 0.2675], ["H", 0.6667, 0.1667, 0.2675], ["H", 0.8333, 0.5, 0.2675], ["H", 0.0, 0.8333, 0.2675], ["H", 1.0, 0.3333, 0.2675], ["O", 0.8734, 0.4982, 0.8414], ["Zr", 0.8966, 0.5015, 0.7537], ["Zr", 0.8679, 0.3241, 0.934], ["Zr", 0.3542, 1.0, 0.932], ["Tb", 0.1574, 0.6655, 0.6953], ["Tb", 0.5025, 0.5594, 0.8739], ["O", 0.0038, 0.9971, 0.9574], ["Tb", 0.7702, 0.1368, 0.7972], ["O", 0.179, 0.8333, 0.9583], ["O", 0.9805, 0.9387, 0.7757], ["O", 0.5662, 0.8446, 0.7198], ["Tb", 0.3687, 0.0365, 0.69], ["Zr", 0.62, 0.1861, 0.8686], ["O", 0.071, 0.3794, 0.9125], ["O", 0.3711, 0.4176, 0.8402], ["O", 0.163, 0.3167, 0.6637], ["O", 0.5159, 0.1533, 0.9091], ["O", 0.7827, 0.2046, 0.8414], ["O", 0.6435, 0.84, 0.666], ["O", 0.0125, 0.5087, 0.96], ["Zr", 0.6396, 0.574, 0.7475], ["O", 0.6513, 0.386, 0.8805], ["O", 0.678, 0.5893, 0.8391], ["O", 0.361, 0.6533, 0.7823], ["O", 0.1665, 0.8446, 0.667], ["O", 0.0065, 0.4506, 0.7251], ["O", 0.335, 0.6816, 0.6642], ["O", 0.5524, 0.239, 0.8302], ["O", 0.7932, 0.2134, 0.8962], ["O", 0.0142, 0.493, 0.6645], ["Tb", 0.3313, 0.3256, 0.6946], ["O", 0.4078, 0.2094, 0.7205], ["O", 0.8508, 0.1005, 0.7185], ["Tb", 0.5212, 0.8274, 0.9317], ["O", 0.8634, 0.6785, 0.9592], ["O", 0.5, 0.9829, 0.8541], ["Tb", 0.0736, 0.6719, 0.8183], ["O", 0.3554, 0.1148, 0.7746], ["O", 0.3388, 0.1809, 0.662], ["O", 0.1977, 0.3325, 0.9612], ["O", 0.8578, 0.1828, 0.9605], ["O", 0.8019, 0.957, 0.822], ["O", 0.1715, 0.5916, 0.8511], ["Tb", 0.1696, 0.929, 0.7557], ["Zr", 0.354, 0.7644, 0.8649], ["Zr", 0.6659, 0.0146, 0.6928], ["O", 0.3863, 0.6414, 0.8994], ["O", 0.7662, 0.7437, 0.723], ["Zr", 0.819, 0.5947, 0.8749], ["O", 0.4722, 0.6982, 0.8421], ["O", 0.2219, 0.8475, 0.8517], ["O", 0.6453, 0.7064, 0.7831], ["O", 0.3488, 0.8477, 0.907], ["O", 0.9451, 0.7831, 0.8415], ["O", 0.6859, 0.6098, 0.9054], ["Tb", 0.1839, 0.4687, 0.7574], ["O", 0.3028, 0.6264, 0.7208], ["O", 0.5196, 0.0145, 0.6628], ["Zr", 0.0113, 0.6714, 0.9367], ["O", 0.4717, 0.5215, 0.7233], ["Zr", 0.6863, 0.4307, 0.8138], ["Tb", 0.8287, 0.8371, 0.9262], ["O", 0.4779, 0.5156, 0.6651], ["Zr", 0.996, 0.1004, 0.7437], ["Tb", 0.3758, 0.0234, 0.8169], ["Zr", 0.1089, 0.9378, 0.8683], ["Tb", 0.9881, 0.3937, 0.8656], ["Zr", 0.4751, 0.6716, 0.6927], ["O", 0.6744, 0.8151, 0.9604], ["O", 0.4937, 0.9801, 0.9599], ["Tb", 0.4217, 0.8348, 0.7553], ["O", 0.6943, 0.4311, 0.735], ["O", 0.0416, 0.5198, 0.7831], ["Tb", 0.1492, 0.1555, 0.9277], ["O", 0.2298, 0.0365, 0.9042], ["O", 0.9839, 0.2017, 0.7793], ["O", 0.5516, 0.4377, 0.7848], ["O", 0.1416, 0.2805, 0.7248], ["O", 0.9762, 0.7656, 0.901], ["O", 0.9178, 0.5112, 0.9047], ["O", 0.2865, 0.8735, 0.7247], ["Zr", 0.2625, 0.4851, 0.9295], ["O", 0.2071, 0.0721, 0.8357], ["Zr", 0.4476, 0.5611, 0.8052], ["Zr", 0.9326, 0.7941, 0.7002], ["O", 0.816, 0.1585, 0.6627], ["Tb", 0.8308, 0.0463, 0.8674], ["Zr", 0.8313, 0.8061, 0.8051], ["O", 0.6882, 0.8827, 0.8995], ["Zr", 0.5411, 0.2121, 0.7518], ["O", 0.5521, 0.0364, 0.7806], ["O", 0.9852, 0.0124, 0.8926], ["O", 0.9991, 0.6937, 0.7266], ["O", 0.7439, 0.3235, 0.7803], ["O", 0.7047, 0.3481, 0.9563], ["O", 0.8544, 0.7055, 0.6623], ["Tb", 0.5532, 0.3577, 0.924], ["O", 0.3505, 0.1702, 0.9565], ["O", 0.2831, 0.3914, 0.7859], ["O", 0.3502, 0.6447, 0.9597], ["O", 0.0689, 0.9888, 0.7167], ["Tb", 0.1806, 0.2448, 0.8209], ["O", 0.2343, 0.8335, 0.789], ["O", 0.037, 0.237, 0.8533], ["Tb", 0.9946, 0.3075, 0.6898], ["O", 0.8506, 0.6213, 0.7853], ["O", 0.5777, 0.1029, 0.7195], ["O", 0.3674, 0.3899, 0.9129]]}, "structure_after_r2scan": {"lattice_angstrom": [[9.567, 5.524, 0.0], [-9.567, 5.524, 0.0], [0.0, 0.0, 45.048]], "sites_fractional": [["Ga", 0.0005, 0.4998, 0.6241], ["Ga", 0.1652, 0.8338, 0.6247], ["Ga", 0.9986, 0.0002, 0.6156], ["Ga", 0.1642, 0.3339, 0.624], ["Ga", 0.3293, 0.6676, 0.6244], ["Ga", 0.3315, 0.168, 0.6224], ["Ga", 0.4941, 0.5042, 0.6263], ["Ga", 0.659, 0.831, 0.6263], ["Ga", 0.4975, 0.9984, 0.6217], ["Ga", 0.6646, 0.335, 0.6157], ["Ga", 0.8309, 0.671, 0.6234], ["Ga", 0.8296, 0.1667, 0.6225], ["N", 0.1638, 0.6679, 0.6089], ["N", 0.3313, 0.0009, 0.6085], ["N", 0.1651, 0.168, 0.6077], ["N", 0.329, 0.5004, 0.6091], ["N", 0.4976, 0.8324, 0.6085], ["N", 0.4987, 0.3392, 0.6091], ["N", 0.6619, 0.6674, 0.6099], ["N", 0.8281, 0.9968, 0.6094], ["N", 0.6645, 0.1678, 0.6074], ["N", 0.8332, 0.5035, 0.6093], ["N", 0.0003, 0.834, 0.6079], ["N", 0.9966, 0.3315, 0.6085], ["Ga", 0.1672, 0.6672, 0.566], ["Ga", 0.3326, 0.9993, 0.5656], ["Ga", 0.1678, 0.1687, 0.5645], ["Ga", 0.3329, 0.5007, 0.5662], ["Ga", 0.4993, 0.8321, 0.5657], ["Ga", 0.4983, 0.3351, 0.5651], ["Ga", 0.665, 0.6667, 0.5665], ["Ga", 0.8303, 0.9987, 0.5651], ["Ga", 0.6662, 0.1654, 0.5642], ["Ga", 0.8357, 0.5023, 0.5651], ["Ga", 0.001, 0.8321, 0.5646], ["Ga", 0.0004, 0.3337, 0.5657], ["N", 0.0, 0.5, 0.551], ["N", 0.1667, 0.8333, 0.551], ["N", 0.0, 0.0, 0.551], ["N", 0.1667, 0.3333, 0.551], ["N", 0.3333, 0.6667, 0.551], ["N", 0.3333, 0.1667, 0.551], ["N", 0.5, 0.5, 0.551], ["N", 0.6667, 0.8333, 0.551], ["N", 0.5, 0.0, 0.551], ["N", 0.6667, 0.3333, 0.551], ["N", 0.8333, 0.6667, 0.551], ["N", 0.8333, 0.1667, 0.551], ["Ga", 0.0, 0.5, 0.5075], ["Ga", 0.1667, 0.8333, 0.5075], ["Ga", 0.0, 0.0, 0.5075], ["Ga", 0.1667, 0.3333, 0.5075], ["Ga", 0.3333, 0.6667, 0.5075], ["Ga", 0.3333, 0.1667, 0.5075], ["Ga", 0.5, 0.5, 0.5075], ["Ga", 0.6667, 0.8333, 0.5075], ["Ga", 0.5, 0.0, 0.5075], ["Ga", 0.6667, 0.3333, 0.5075], ["Ga", 0.8333, 0.6667, 0.5075], ["Ga", 0.8333, 0.1667, 0.5075], ["N", 0.1667, 0.6667, 0.4933], ["N", 0.3333, 1.0, 0.4933], ["N", 0.1667, 0.1667, 0.4933], ["N", 0.3333, 0.5, 0.4933], ["N", 0.5, 0.8333, 0.4933], ["N", 0.5, 0.3333, 0.4933], ["N", 0.6667, 0.6667, 0.4933], ["N", 0.8333, 1.0, 0.4933], ["N", 0.6667, 0.1667, 0.4933], ["N", 0.8333, 0.5, 0.4933], ["N", 0.0, 0.8333, 0.4933], ["N", 1.0, 0.3333, 0.4933], ["Ga", 0.1667, 0.6667, 0.4499], ["Ga", 0.3333, 1.0, 0.4499], ["Ga", 0.1667, 0.1667, 0.4499], ["Ga", 0.3333, 0.5, 0.4499], ["Ga", 0.5, 0.8333, 0.4499], ["Ga", 0.5, 0.3333, 0.4499], ["Ga", 0.6667, 0.6667, 0.4499], ["Ga", 0.8333, 1.0, 0.4499], ["Ga", 0.6667, 0.1667, 0.4499], ["Ga", 0.8333, 0.5, 0.4499], ["Ga", 0.0, 0.8333, 0.4499], ["Ga", 1.0, 0.3333, 0.4499], ["N", 0.0, 0.5, 0.4357], ["N", 0.1667, 0.8333, 0.4357], ["N", 0.0, 0.0, 0.4357], ["N", 0.1667, 0.3333, 0.4357], ["N", 0.3333, 0.6667, 0.4357], ["N", 0.3333, 0.1667, 0.4357], ["N", 0.5, 0.5, 0.4357], ["N", 0.6667, 0.8333, 0.4357], ["N", 0.5, 0.0, 0.4357], ["N", 0.6667, 0.3333, 0.4357], ["N", 0.8333, 0.6667, 0.4357], ["N", 0.8333, 0.1667, 0.4357], ["Ga", 0.0, 0.5, 0.3922], ["Ga", 0.1667, 0.8333, 0.3922], ["Ga", 0.0, 0.0, 0.3922], ["Ga", 0.1667, 0.3333, 0.3922], ["Ga", 0.3333, 0.6667, 0.3922], ["Ga", 0.3333, 0.1667, 0.3922], ["Ga", 0.5, 0.5, 0.3922], ["Ga", 0.6667, 0.8333, 0.3922], ["Ga", 0.5, 0.0, 0.3922], ["Ga", 0.6667, 0.3333, 0.3922], ["Ga", 0.8333, 0.6667, 0.3922], ["Ga", 0.8333, 0.1667, 0.3922], ["N", 0.1667, 0.6667, 0.378], ["N", 0.3333, 1.0, 0.378], ["N", 0.1667, 0.1667, 0.378], ["N", 0.3333, 0.5, 0.378], ["N", 0.5, 0.8333, 0.378], ["N", 0.5, 0.3333, 0.378], ["N", 0.6667, 0.6667, 0.378], ["N", 0.8333, 1.0, 0.378], ["N", 0.6667, 0.1667, 0.378], ["N", 0.8333, 0.5, 0.378], ["N", 0.0, 0.8333, 0.378], ["N", 1.0, 0.3333, 0.378], ["H", 0.3333, 1.0, 0.3554], ["H", 0.1667, 0.1667, 0.3554], ["H", 0.3333, 0.5, 0.3554], ["H", 0.5, 0.8333, 0.3554], ["H", 0.6667, 0.6667, 0.3554], ["H", 0.6667, 0.1667, 0.3554], ["H", 0.8333, 0.5, 0.3554], ["H", 0.0, 0.8333, 0.3554], ["H", 1.0, 0.3333, 0.3554], ["Ga", 0.005, 0.4997, 0.0005], ["Ga", 0.1694, 0.8347, 0.0001], ["Ga", 0.9998, 0.9977, 0.9978], ["Ga", 0.1671, 0.3291, 0.0012], ["Ga", 0.3361, 0.6657, 0.0001], ["Ga", 0.3329, 0.1662, 0.9977], ["Ga", 0.5018, 0.5005, 0.0079], ["Ga", 0.6689, 0.8333, 0.9999], ["Ga", 0.5015, 0.999, 0.9998], ["Ga", 0.6753, 0.3334, 0.9974], ["Ga", 0.8388, 0.6663, 0.9999], ["Ga", 0.8365, 0.1645, 0.0003], ["N", 0.1706, 0.6678, 0.0142], ["N", 0.3354, 0.0022, 0.0139], ["N", 0.1676, 0.1625, 0.0141], ["N", 0.3343, 0.4986, 0.0156], ["N", 0.5016, 0.832, 0.0145], ["N", 0.5047, 0.3325, 0.0125], ["N", 0.6716, 0.666, 0.0145], ["N", 0.8354, 0.9982, 0.0143], ["N", 0.6684, 0.1664, 0.0137], ["N", 0.8366, 0.4991, 0.014], ["N", 0.0022, 0.8336, 0.0142], ["N", 0.0031, 0.3336, 0.0149], ["Ga", 0.167, 0.6671, 0.0574], ["Ga", 0.3335, 0.0001, 0.057], ["Ga", 0.1663, 0.1651, 0.0571], ["Ga", 0.3315, 0.5, 0.0588], ["Ga", 0.5002, 0.8336, 0.0574], ["Ga", 0.5006, 0.3305, 0.0575], ["Ga", 0.6695, 0.6689, 0.0583], ["Ga", 0.8344, 0.0003, 0.0573], ["Ga", 0.6669, 0.1665, 0.057], ["Ga", 0.8336, 0.4997, 0.0572], ["Ga", 0.0007, 0.8343, 0.0572], ["Ga", 1.0, 0.3334, 0.0577], ["N", 0.0, 0.5, 0.0719], ["N", 0.1667, 0.8333, 0.0719], ["N", 0.0, 0.0, 0.0719], ["N", 0.1667, 0.3333, 0.0719], ["N", 0.3333, 0.6667, 0.0719], ["N", 0.3333, 0.1667, 0.0719], ["N", 0.5, 0.5, 0.0719], ["N", 0.6667, 0.8333, 0.0719], ["N", 0.5, 0.0, 0.0719], ["N", 0.6667, 0.3333, 0.0719], ["N", 0.8333, 0.6667, 0.0719], ["N", 0.8333, 0.1667, 0.0719], ["Ga", 0.0, 0.5, 0.1153], ["Ga", 0.1667, 0.8333, 0.1153], ["Ga", 0.0, 0.0, 0.1153], ["Ga", 0.1667, 0.3333, 0.1153], ["Ga", 0.3333, 0.6667, 0.1153], ["Ga", 0.3333, 0.1667, 0.1153], ["Ga", 0.5, 0.5, 0.1153], ["Ga", 0.6667, 0.8333, 0.1153], ["Ga", 0.5, 0.0, 0.1153], ["Ga", 0.6667, 0.3333, 0.1153], ["Ga", 0.8333, 0.6667, 0.1153], ["Ga", 0.8333, 0.1667, 0.1153], ["N", 0.1667, 0.6667, 0.1295], ["N", 0.3333, 1.0, 0.1295], ["N", 0.1667, 0.1667, 0.1295], ["N", 0.3333, 0.5, 0.1295], ["N", 0.5, 0.8333, 0.1295], ["N", 0.5, 0.3333, 0.1295], ["N", 0.6667, 0.6667, 0.1295], ["N", 0.8333, 1.0, 0.1295], ["N", 0.6667, 0.1667, 0.1295], ["N", 0.8333, 0.5, 0.1295], ["N", 0.0, 0.8333, 0.1295], ["N", 1.0, 0.3333, 0.1295], ["Ga", 0.1667, 0.6667, 0.173], ["Ga", 0.3333, 1.0, 0.173], ["Ga", 0.1667, 0.1667, 0.173], ["Ga", 0.3333, 0.5, 0.173], ["Ga", 0.5, 0.8333, 0.173], ["Ga", 0.5, 0.3333, 0.173], ["Ga", 0.6667, 0.6667, 0.173], ["Ga", 0.8333, 1.0, 0.173], ["Ga", 0.6667, 0.1667, 0.173], ["Ga", 0.8333, 0.5, 0.173], ["Ga", 0.0, 0.8333, 0.173], ["Ga", 1.0, 0.3333, 0.173], ["N", 0.0, 0.5, 0.1872], ["N", 0.1667, 0.8333, 0.1872], ["N", 0.0, 0.0, 0.1872], ["N", 0.1667, 0.3333, 0.1872], ["N", 0.3333, 0.6667, 0.1872], ["N", 0.3333, 0.1667, 0.1872], ["N", 0.5, 0.5, 0.1872], ["N", 0.6667, 0.8333, 0.1872], ["N", 0.5, 0.0, 0.1872], ["N", 0.6667, 0.3333, 0.1872], ["N", 0.8333, 0.6667, 0.1872], ["N", 0.8333, 0.1667, 0.1872], ["Ga", 0.0, 0.5, 0.2306], ["Ga", 0.1667, 0.8333, 0.2306], ["Ga", 0.0, 0.0, 0.2306], ["Ga", 0.1667, 0.3333, 0.2306], ["Ga", 0.3333, 0.6667, 0.2306], ["Ga", 0.3333, 0.1667, 0.2306], ["Ga", 0.5, 0.5, 0.2306], ["Ga", 0.6667, 0.8333, 0.2306], ["Ga", 0.5, 0.0, 0.2306], ["Ga", 0.6667, 0.3333, 0.2306], ["Ga", 0.8333, 0.6667, 0.2306], ["Ga", 0.8333, 0.1667, 0.2306], ["N", 0.1667, 0.6667, 0.2448], ["N", 0.3333, 1.0, 0.2448], ["N", 0.1667, 0.1667, 0.2448], ["N", 0.3333, 0.5, 0.2448], ["N", 0.5, 0.8333, 0.2448], ["N", 0.5, 0.3333, 0.2448], ["N", 0.6667, 0.6667, 0.2448], ["N", 0.8333, 1.0, 0.2448], ["N", 0.6667, 0.1667, 0.2448], ["N", 0.8333, 0.5, 0.2448], ["N", 0.0, 0.8333, 0.2448], ["N", 1.0, 0.3333, 0.2448], ["H", 0.3333, 1.0, 0.2675], ["H", 0.1667, 0.1667, 0.2675], ["H", 0.3333, 0.5, 0.2675], ["H", 0.5, 0.8333, 0.2675], ["H", 0.6667, 0.6667, 0.2675], ["H", 0.6667, 0.1667, 0.2675], ["H", 0.8333, 0.5, 0.2675], ["H", 0.0, 0.8333, 0.2675], ["H", 1.0, 0.3333, 0.2675], ["O", 0.8575, 0.4968, 0.8406], ["Zr", 0.8717, 0.4951, 0.7529], ["Zr", 0.8566, 0.3186, 0.9334], ["Zr", 0.3385, 0.0, 0.9322], ["Tb", 0.1372, 0.6618, 0.6957], ["Tb", 0.49, 0.564, 0.875], ["O", 0.9938, 0.9939, 0.9573], ["Tb", 0.7497, 0.1325, 0.7972], ["O", 0.1677, 0.8314, 0.9588], ["O", 0.9614, 0.9371, 0.7753], ["O", 0.542, 0.8443, 0.7194], ["Tb", 0.3544, 0.0264, 0.6887], ["Zr", 0.6042, 0.1815, 0.8692], ["O", 0.0557, 0.3641, 0.9122], ["O", 0.3525, 0.4188, 0.8416], ["O", 0.1516, 0.3098, 0.6638], ["O", 0.4996, 0.1506, 0.9092], ["O", 0.7678, 0.2038, 0.8416], ["O", 0.6361, 0.8363, 0.6667], ["O", 0.0104, 0.507, 0.9591], ["Zr", 0.611, 0.5618, 0.7495], ["O", 0.6433, 0.3821, 0.8813], ["O", 0.6629, 0.586, 0.8406], ["O", 0.3311, 0.6483, 0.7843], ["O", 0.1695, 0.8414, 0.665], ["O", 0.9831, 0.4453, 0.7248], ["O", 0.326, 0.6745, 0.6649], ["O", 0.5369, 0.2364, 0.8314], ["O", 0.7752, 0.2024, 0.8967], ["O", 0.0026, 0.4878, 0.6638], ["Tb", 0.3134, 0.3154, 0.696], ["O", 0.3577, 0.1722, 0.7231], ["O", 0.8276, 0.1016, 0.7199], ["Tb", 0.5053, 0.8239, 0.9315], ["O", 0.8578, 0.6734, 0.9589], ["O", 0.4846, 0.978, 0.855], ["Tb", 0.0573, 0.6737, 0.817], ["O", 0.3467, 0.1299, 0.778], ["O", 0.3357, 0.1822, 0.662], ["O", 0.1858, 0.3303, 0.9615], ["O", 0.8492, 0.1796, 0.9604], ["O", 0.7816, 0.9532, 0.821], ["O", 0.1533, 0.5895, 0.8499], ["Tb", 0.1703, 0.9597, 0.7539], ["Zr", 0.3334, 0.7603, 0.8653], ["Zr", 0.6508, 0.0118, 0.6927], ["O", 0.3632, 0.6384, 0.8996], ["O", 0.7165, 0.7248, 0.7213], ["Zr", 0.8044, 0.5892, 0.8748], ["O", 0.4548, 0.6985, 0.8426], ["O", 0.2047, 0.8443, 0.8513], ["O", 0.6228, 0.7043, 0.7835], ["O", 0.3236, 0.8416, 0.9077], ["O", 0.9296, 0.7822, 0.8404], ["O", 0.673, 0.6019, 0.9065], ["Tb", 0.1607, 0.462, 0.758], ["O", 0.2835, 0.6225, 0.7216], ["O", 0.5125, 0.0134, 0.6617], ["Zr", 0.0063, 0.6693, 0.9358], ["O", 0.4421, 0.508, 0.7253], ["Zr", 0.6675, 0.4271, 0.8143], ["Tb", 0.8152, 0.8297, 0.9262], ["O", 0.4706, 0.5112, 0.6664], ["Zr", 0.9714, 0.0976, 0.7444], ["Tb", 0.3578, 0.021, 0.8179], ["Zr", 0.0909, 0.9326, 0.8685], ["Tb", 0.9723, 0.3896, 0.865], ["Zr", 0.4632, 0.666, 0.6944], ["O", 0.6614, 0.8117, 0.9603], ["O", 0.4822, 0.9799, 0.9596], ["Tb", 0.393, 0.8255, 0.7556], ["O", 0.6609, 0.4172, 0.7352], ["O", 0.0168, 0.5176, 0.7822], ["Tb", 0.1296, 0.1554, 0.9265], ["O", 0.2124, 0.0342, 0.9045], ["O", 0.9658, 0.2042, 0.7796], ["O", 0.529, 0.4361, 0.7871], ["O", 0.1212, 0.2735, 0.7252], ["O", 0.9633, 0.7593, 0.9005], ["O", 0.9097, 0.5057, 0.9045], ["O", 0.2605, 0.8668, 0.7246], ["Zr", 0.2461, 0.4816, 0.9299], ["O", 0.1919, 0.0696, 0.8369], ["Zr", 0.4256, 0.5602, 0.8063], ["Zr", 0.8935, 0.7829, 0.7021], ["O", 0.8075, 0.1513, 0.6625], ["Tb", 0.8097, 0.0379, 0.8671], ["Zr", 0.8129, 0.8028, 0.8046], ["O", 0.6674, 0.8645, 0.8986], ["Zr", 0.5221, 0.2032, 0.7523], ["O", 0.5305, 0.0359, 0.779], ["O", 0.9652, 0.0046, 0.8926], ["O", 0.9638, 0.6793, 0.7253], ["O", 0.721, 0.3188, 0.7805], ["O", 0.6974, 0.3453, 0.9564], ["O", 0.8492, 0.7079, 0.6621], ["Tb", 0.5431, 0.3588, 0.9246], ["O", 0.341, 0.171, 0.9567], ["O", 0.2664, 0.3898, 0.7865], ["O", 0.342, 0.6418, 0.96], ["O", 0.0299, 0.9793, 0.7159], ["Tb", 0.1658, 0.2413, 0.8216], ["O", 0.2148, 0.8419, 0.7872], ["O", 0.0179, 0.2283, 0.8534], ["Tb", 0.9816, 0.3041, 0.6898], ["O", 0.8202, 0.6145, 0.7839], ["O", 0.5614, 0.1056, 0.7178], ["O", 0.3569, 0.3934, 0.9137]]}, "definitions": "The barrier for holes is the channel's valence edge less the insulator's, and that for electrons is the insulator's conduction edge less the channel's. By our own rule, the glass's valence edge passes over one filled level for every 20 anions, which in oxides usually puts it 0.2 to 0.7 eV under the highest, and with nitrogen can put it further. Its conduction edge passes over up to as many empty levels that are spread over fewer than ten atoms.", "run_times": ["r²SCAN and HSE06 on the channel's crystal in our DFT code (4 atoms): 11 s on 16 vCPUs (Intel Xeon).", "melt, quench and vibrations of the glass with PET-MAD, 6 runs (99 atoms): 1,735 to 2,112 s each on 4 vCPUs (AMD EPYC).", "r²SCAN relaxation of the glass in our DFT code, 6 runs (99 atoms): 148 to 785 s each on 16 vCPUs (AMD EPYC).", "levels of the glass in our DFT code, once with HSE06 and twice with dielectric-dependent PBE0, 6 runs (99 atoms): 229 to 512 s each on 16 vCPUs (AMD EPYC, Intel Xeon).", "melt and quench of the insulator on the channel with PET-MAD, 10 runs (276 atoms): 884 to 5,832 s each on 16 vCPUs (AMD EPYC, Intel Xeon).", "r²SCAN relaxation of the stack in our DFT code, 10 runs (366 atoms): 311 to 855 s each on 16 vCPUs (AMD EPYC, Intel Xeon)."]}